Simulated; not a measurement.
{"formula": "Ag2CdGeTe2Se2", "space_group": "C2", "property": "point defect", "of": {"defect": "Cd vacancy"}, "method": {"name": "r²SCAN+rVV10 supercell at one k-point, searched from several starting structures in PBEsol, corrected for its size, and set against HSE06's band edges", "program": "VASP 6.6.1, with our DFT code for the band edges and the permittivity, and pydefect 0.10.1 for the correction"}, "notes": ["The remaining notes are on the crystal's structure and ground state.", "The ground state's two gaps alone don't show whether spin–orbit coupling has inverted the bands.", "r²SCAN+rVV10 puts Cu's and Ag's filled d levels too high, so such a compound's gap is typically 0.6 to 1.1 eV too narrow, and can close.", "With spin–orbit coupling a gap in r²SCAN+rVV10 is usually too narrow, unless the bands are inverted, so it needn't be nearer the real one than the gap without."], "caution": "Some of these results are doubtful; see the notes after them.", "structure": {"cell": {"a": 13.625, "b": 6.096, "c": 6.067, "beta": 115.02}, "sites": [["Ag", "4c", 0.2481, 0, 0.2837], ["Cd", "2a", 0, 0.5347, 0], ["Ge", "2b", 0, 0.0522, 0.5], ["Te", "4c", 0.1307, 0.7986, 0.8459], ["Se", "4c", 0.114, 0.2608, 0.3693]], "relaxed_in": "r²SCAN+rVV10", "starting_structure": "a calculated one from the Open Quantum Materials Database"}, "values": {"host_band_gap_eV": 0.8, "stable_charges": [0, -1, -2], "transition_levels": [{"charges": "0/-1", "above_valence_band_eV": 0.05, "below_conduction_band_eV": 0.74, "kind": "probably a shallow acceptor"}, {"charges": "-1/-2", "above_valence_band_eV": 0.33, "below_conduction_band_eV": 0.47}], "formation_energy_with_fermi_level_at_valence_band_top_eV": {"0": 1.55, "-1": 1.6, "-2": 1.93}, "formation_energy_with_fermi_level_in_mid_gap_eV": 1.14, "growth_for_these_energies": {"favours_the_defect": "most", "chemical_potentials_from_elements_at_0_K_eV": {"Cd": -1.09}, "in_equilibrium_with": ["the phases into which the crystal would decompose, in its place", "elemental Te", "solid GeTe from Alexandria", "solid Cd₂GeSe₄ (structure by analogy)", "solid GeSe₂ from the Materials Project"]}, "opposite_growth": {"chemical_potentials_from_elements_at_0_K_eV": {"Cd": -1.04}, "in_equilibrium_with": ["the phases into which the crystal would decompose, in its place", "elemental Te", "solid GeTe from Alexandria", "solid Cd₂GeSe₄ (structure by analogy)", "solid CdSe from the Materials Project"], "adds_to_formation_energy_eV": 0.05}, "unpaired_electrons": {"0": 0, "-1": 1, "-2": 0}}, "ground_state": {"method": "r²SCAN+rVV10", "program": "our DFT code", "energy_above_hull_meV_per_atom": 34, "magnetic_order": "none"}, "notes_on_the_results": {"notes": ["Charges from +2 to −2 were calculated, in a supercell of 48 atoms whose images lie 11.5 Å apart. There, at one mean-value k-point, away from Γ, VASP relaxed 22 defect structures with PBEsol, and then, with r²SCAN+rVV10, the best at each charge that the defect held. A relaxation stops, often at its first step in the second functional, once it is predicted to gain under 4 meV more in the first or 8 meV in the second, and that gain is counted. One that runs out of steps may have up to 50 meV left. The size correction (after Kumagai and Oba) uses a static permittivity of 11.1 to 12.1 by axis, from our DFT code's perturbation theory with r²SCAN. That functional gives this crystal a direct gap of only 0.35 eV, so the permittivity is a rough one, from a coarse k-mesh that avoids the points of high symmetry.", "Aligned by the mean electrostatic potential, HSE06's valence-band top lies 0.31 eV below r²SCAN+rVV10's, and its conduction-band bottom 0.18 eV above r²SCAN+rVV10's, whose gap is 0.31 eV with the supercell's settings. These values leave out spin–orbit coupling, which narrows the ground state's gap by 0.11 eV. Unless it is said below, a deep level stays put while those edges move, so its depth changes by that edge's shift.", "At a charge of 0 and −1 the hole has a wide orbital made of the band's own states, so that hole's energy is counted from the valence-band top, and moves with it from r²SCAN to HSE06.", "At a charge of −2, its 2 nearest Se (at first 2.70 Å away) move about 0.15 Å inwards, and its 2 nearest Te (at first 2.84 Å away) move about 0.3 Å inwards. At a charge of −1, with one unpaired electron and 31% of the atoms' spin on two Te, its 2 nearest Se (at first 2.70 Å away) move about 0.2 Å inwards, and its 2 nearest Te (at first 2.84 Å away) move about 0.4 Å inwards. At a charge of 0, its 2 nearest Se (at first 2.70 Å away) move about 0.15 Å inwards, and its 2 nearest Te (at first 2.84 Å away) move about 0.5 Å inwards.", "These energies put the crystal 34 meV per atom above its competing phases of other formulas, so it is taken as level with them, which narrows the chemical potentials' range or fixes them.", "The following capture's numbers are only for information, and aren't settled, since a carrier has a wide orbital, which so small a cell confines. At a charge of −1 the defect can capture an electron from the conduction-band bottom, which frees 0.46 eV. The atoms then move, by 4.2 amu^½ Å in mass-weighted distance, and give 0.08 eV to phonons, so the emission peaks at 0.38 eV. Of that relaxation, 0.04 eV is the correction for the cell's size, mostly for the ions' polarisation beyond it. The motion and its forces are only those within the cell. They relax too little within the cell for the phonons' energy to be told from noise, but by a classical estimate the band is 0.16 eV wide at half its height at 300 K. As it came, that energy is 17 meV, for a Huang–Rhys factor of 4.9, which is only for information. The two states' parabolas cross 0.43 eV up, which is the classical barrier to capture without light. Any error in HSE06's gap passes into these energies.", "At a charge of +2 at least one starting structure didn't settle, or rearranged the whole cell, and is left out. At a charge of 0 or above, the vacancy's holes can bond the anions around it in many ways. So further starting structures brought those anions together, or moved one towards the empty site. The most promising new structures, if any, were also relaxed in r²SCAN+rVV10, and count where it finds them clearly lower. A still lower one isn't ruled out.", "The level (0/−1) is probably shallow, since nearly all of its depth is the correction for the cell's size."], "on_the_method": {"known_error": "This sort of defect wasn't checked systematically, but donors' levels deeper than 0.1 eV were 0.4 eV from measured ones on average, and anion vacancies' 0.6 eV; formation energies were 0.5 eV off for Schottky and Frenkel pairs, nearly all in halides, and a like calculation of neutral oxygen vacancies was 0.8 eV off."}}, "run_times": {"this_property": ["Our DFT code, r²SCAN single point, 2 runs (8 atoms): 8 s (48 k-points) and 28 s (180 k-points) on 4 vCPUs (Intel Xeon 6975P-C).", "Our DFT code, r²SCAN single point with band energies, 2 runs (8 atoms, 96 k-points): 15 s (bands at 5 k-points) and 68 s (bands at 185 k-points) on 4 vCPUs (Intel Xeon 6975P-C).", "Our DFT code, HSE06 single point with band energies (8 atoms, 75 k-points, bands at 2 k-points): 2.5 min on 16 vCPUs (AMD EPYC).", "Our DFT code, HSE06 single point (8 atoms, 75 k-points): 2.0 min on 16 vCPUs (AMD EPYC).", "Our DFT code, r²SCAN single point with band energies (8 atoms, 75 k-points, bands at 4 k-points): 16 s on 4 vCPUs (AMD EPYC).", "Our DFT code, r²SCAN DFPT permittivity and Born charges with their ground state (8 atoms, 32 k-points): 2.2 min on 16 vCPUs (AMD EPYC).", "Our DFT code, r²SCAN DFPT Γ-point phonons with their ground state (8 atoms, 32 k-points): 26 s on 16 vCPUs (AMD EPYC).", "pydefect, finite-size charge corrections, 18 runs: 2 to 3 s each on 4 vCPUs (AMD EPYC), summing to 52 s.", "Its runs, timed or not, include those on the perfect crystal, and any on an element, but not those behind its hull of competing phases."]}}